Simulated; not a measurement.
{"formula": "CaMgSnAs2", "space_group": "Cmc2_1", "property": "band gap under pressure", "method": {"name": "r²SCAN+rVV10, from cells of slightly less and more volume with the shape and atoms relaxed, at 0 K", "program": "dft", "known_error": "In our tests of r²SCAN on nine mostly stiff crystals without moments, the gap's dE/d ln V was on average 1.0 eV from the measured one and its dE/dP 7 meV per GPa, though a soft crystal's error per GPa can be many times that."}, "notes": ["The slopes leave out spin–orbit coupling, which can change them."], "caution": "Some of these results are doubtful; see the notes after them.", "values": {"gap_slope_with_pressure_meV_per_GPa": 3.1, "gap_slope_with_log_volume_eV": -0.14, "least_direct_gap_slope_with_log_volume_eV": 0.79, "hydrostatic_bulk_modulus_GPa": 43.8}, "structure": {"cell": {"a": 4.16, "b": 14.553, "c": 8.519}, "sites": [["Ca", "4a", 0, 0.1733, 0], ["Mg", "4a", 0, 0.4027, 0.18], ["Sn", "4a", 0, 0.09, 0.3652], ["As", "4a", 0, 0.2018, 0.6296], ["As", "4a", 0, 0.4749, 0.4593]], "relaxed_in": "r²SCAN+rVV10", "starting_structure": "a calculated one from the Open Quantum Materials Database"}, "ground_state": {"method": "r²SCAN+rVV10", "program": "dft", "energy_above_hull_meV_per_atom": 89, "band_gap_eV": 1.07, "band_gap_with_spin_orbit_eV": 1.05, "magnetic_order": "none"}, "notes_on_the_results": {"notes": ["With 2% less and more volume (steps of 0.02 in ln V), and the shape and atoms relaxed, the pressure changes by +0.91 and −0.84 GPa, which is a bulk modulus of 43.8 GPa. Each 1% of volume changes a by 0.26%, b by 0.36% and c by 0.37%.", "The r²SCAN+rVV10 gap changes by +1 meV when squeezed and by −4 meV when stretched, so dE/d ln V is −0.14 eV and dE/dP is 3.1 meV per GPa. The two sides differ, so that slope is rough.", "The least direct gap changes by −17 meV when squeezed and by +14 meV when stretched, so its dE/d ln V is 0.79 eV and its dE/dP is −18.0 meV per GPa.", "A slope of under 1 eV in the volume is within the method's error, so even its sign is unsure.", "The remaining notes are on the crystal's structure and ground state.", "At its size, the gap in r²SCAN+rVV10 is typically 20 to 40% too narrow, by our tests, and can be under half the real one."]}, "run_times": {"this_property": ["r²SCAN+rVV10 relaxation in a fixed cell, 6 runs (10 atoms, 162 k-points): from 10 s (1 step) to 18 s (4 steps) on 16 vCPUs, summing to 90 s.", "r²SCAN+rVV10 single point with band energies, 3 runs (10 atoms, 40 k-points, bands at 30 k-points): 24 to 25 s each on 4 vCPUs (Intel Xeon), summing to 73 s.", "Together these used 29 vCPU-minutes."]}}